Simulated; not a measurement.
{"material": "amorphous As₁₅Ge₁₃Se₇₂", "nominal_atomic_percent": {"As": 15.0, "Ge": 13.0, "Se": 72.0}, "how_its_cells_were_made": "A learned potential (a NEP) cooled 6 melts of about 100 atoms (starting temperature 1200 K) at 0.7 K/ps, under 0.3 GPa, and another, PET-MAD, annealed them. VASP, in r²SCAN+rVV10 without spin, then relaxed each glass's atoms and volume at 0 K. The melts were cooled under a load, which was chosen to bring six trial glasses near their measured densities. So fast a quench leaves more disorder than a real glass has, and the composition may really crystallise or unmix.", "cell": "Number 1 of 6. One cell's values scatter about the glass's.", "atoms_in_the_cell": {"As": 14, "Ge": 13, "Se": 70}, "structure": {"method": "A learned potential's quench, last relaxed in r²SCAN+rVV10 by our DFT code.", "cubic_cell_side_angstrom": 14.311, "positions_angstrom": {"As": [[3.88, 9.84, 8.2], [2.7, 13.19, 12.89], [13.0, 4.53, 6.51], [8.28, 9.04, 7.69], [5.25, 0.96, 0.5], [2.69, 6.97, 6.28], [6.56, 5.85, 13.63], [0.13, 6.78, 11.99], [6.44, 2.95, 11.86], [3.7, 7.62, 14.31], [5.57, 4.61, 6.8], [11.42, 8.87, 13.85], [9.96, 5.77, 14.17], [8.06, 3.21, 8.17]], "Ge": [[3.78, 11.79, 5.64], [10.52, 1.97, 14.26], [12.52, 12.5, 3.95], [1.07, 4.78, 9.01], [0.04, 10.59, 13.33], [10.28, 1.67, 10.67], [13.82, 1.61, 8.98], [8.0, 11.18, 10.14], [9.43, 12.34, 4.32], [0.32, 13.01, 10.85], [12.67, 1.5, 2.7], [8.43, 8.91, 12.95], [6.64, 12.01, 3.28]], "Se": [[9.24, 10.99, 12.12], [7.35, 12.24, 1.0], [11.17, 12.62, 5.9], [9.31, 0.68, 12.65], [12.59, 2.13, 10.96], [9.4, 6.9, 12.02], [4.26, 0.82, 7.03], [12.89, 11.76, 11.84], [6.06, 9.03, 12.66], [2.41, 11.9, 10.82], [13.34, 2.12, 6.73], [4.74, 5.61, 0.9], [13.51, 8.18, 6.68], [13.04, 10.0, 0.88], [12.51, 0.82, 0.45], [5.43, 7.84, 3.95], [5.28, 9.34, 0.59], [9.34, 7.13, 4.16], [7.6, 13.88, 4.45], [13.18, 9.75, 8.36], [1.4, 5.51, 13.66], [13.93, 13.58, 8.66], [3.02, 0.59, 1.36], [5.52, 11.29, 7.14], [12.59, 9.01, 4.69], [7.74, 0.12, 8.64], [10.13, 4.9, 4.3], [5.66, 2.97, 8.66], [11.53, 8.74, 9.82], [4.39, 2.01, 12.83], [10.6, 4.53, 6.57], [2.6, 13.82, 6.01], [10.16, 7.6, 8.37], [0.94, 0.43, 12.34], [9.29, 11.16, 8.17], [2.22, 10.18, 6.43], [2.26, 4.68, 6.97], [8.08, 10.37, 4.25], [10.08, 0.06, 8.94], [1.7, 11.75, 0.23], [0.95, 6.23, 1.52], [14.11, 14.24, 3.73], [5.67, 5.2, 11.47], [6.61, 3.15, 5.13], [1.53, 2.58, 9.78], [12.07, 6.77, 0.42], [14.09, 10.71, 4.05], [2.04, 6.29, 10.54], [1.56, 3.0, 3.74], [4.71, 1.84, 4.87], [6.88, 13.28, 10.49], [9.33, 9.09, 0.81], [1.17, 8.97, 11.96], [10.51, 1.55, 3.71], [3.87, 6.09, 4.33], [4.33, 11.53, 3.3], [13.09, 5.3, 8.8], [7.3, 6.8, 2.99], [13.67, 3.63, 3.13], [4.54, 7.53, 7.73], [7.49, 3.64, 13.94], [7.63, 5.54, 7.58], [5.42, 12.92, 14.16], [10.79, 12.24, 2.36], [9.21, 3.75, 10.21], [2.71, 2.95, 1.72], [2.15, 8.29, 1.68], [9.19, 2.35, 1.9], [11.36, 4.0, 13.34], [6.81, 9.16, 9.69]]}}, "density": {"method": "The volume that VASP's r²SCAN+rVV10 gave after the learned potential's quench.", "known_error": "It was about 4% under the measured density in 32 chalcogenide glasses and films.", "g_per_cm3": 4.26}, "thermal_conductivity": {"method": "Calculated by the harmonic theory of Allen and Feldman, in r²SCAN+rVV10 without spin, by our plane-wave PAW DFT code. That relaxed the cell's atoms again at its volume, to 0.003 eV/Å, and found its force constants by perturbation theory, at 300 eV and Γ. They were interpolated to 4×4×4 wavevectors, with the long-ranged forces of the Born charges. A mode's diffusivity sums its couplings to the others by the heat flux, and we gave that sum's delta function a Gaussian's standard deviation of 0.39 meV, which is four spacings of the lower half of the modes. The modes have Bose–Einstein statistics, and the structure is frozen at every temperature. Anharmonicity, the long free paths of sound waves, any electrons' heat and a film's interfaces are left out.", "known_error": "It usually reads low, and it failed its check on changes. For about 35 chalcogenide glasses and films at room temperature, it gave a median of about 0.75 of the measured value, and 0.6 to 1.15 for eight in ten. Most bulk selenides read about 0.7, as did Ge₂Sb₂Te₅, the best-measured film, while one laboratory's films and two Te-rich glasses mostly read high. It followed the changes among bulk Ge–Ga–Se glasses, but among like tellurides it did worse than assuming none. Other temperatures are unchecked, and many such glasses soften or crystallise below 600 K.", "at_300_k_w_per_m_k": 0.138, "along_x_y_and_z_at_300_k_w_per_m_k": [0.142, 0.156, 0.115], "by_temperature_w_per_m_k": {"100 K": 0.124, "150 K": 0.132, "200 K": 0.135, "250 K": 0.137, "300 K": 0.138, "400 K": 0.139, "500 K": 0.139, "600 K": 0.14}}, "dielectric_response": {"method": "Perturbation theory in r²SCAN+rVV10 by our DFT code, on one shifted k-point, with the ions' part from the harmonic modes at Γ. One soft mode can dominate that part in a cell.", "known_error": "These weren't checked against measurements, and defect levels in a quenched cell's gap can inflate them. In 99 chalcogenide cells the electronic constant was a median 6% above that of a method in VASP, and the static one 9%.", "electronic_dielectric_constant": 6.9, "static_dielectric_constant": 8.99, "mean_born_charges_e": {"As": 1.75, "Ge": 2.47, "Se": -0.81}}, "run_times": ["r²SCAN+rVV10 relaxation, perturbation theory with a field and Allen–Feldman sums in our DFT code (97 atoms): 1,146 s on 16 vCPUs (AMD EPYC)."]}